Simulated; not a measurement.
{"formula": "Sr6IrAu2", "space_group": "Pnnm", "property": "orbital make-up of the electronic states", "method": {"name": "r²SCAN, with Löwdin's projections of the states", "program": "our DFT code", "known_error": "In our tests on 61 crystals, our DFT code and VASP agreed within 0.05 eV on a centre and 1 point on a share nine times in ten, but another choice of orbitals often changes a share by 10 to 60% of itself, and typically moves a centre by 0.1 eV, or by 0.3 for an early metal's d and 0.7 for a metal's p."}, "notes": ["Our DFT code projects the states on free atoms' orbitals, made orthogonal by Löwdin's method, and our own script averages over energy, so counts and shares are approximate.", "A shell's centre is the mean energy of the middle 80% of its filled states, over all its element's atoms, and its marks are the means around their 10% and 90% points. Its count includes its share of the bonds, so a formally empty shell has one too.", "Energies are from the Fermi level, and states are counted down to −12 eV. A shell may have gaps between its marks, so its centre is a mean and needn't be a level. Weight in a distant band can pull a mark far out, and the centre too.", "Densities of states are of both spins, and are converged to about 5%, except beside narrow peaks and in dips. Those at the Fermi level are averaged over about 0.1 eV, so beside a steep edge they take in its tail.", "The empty d shell of Sr is projected on for the shares, and not for the counts.", "The d shell of Sr is wide enough to take in part of the neighbours' states, so its weight at the Fermi level can be too high.", "These states are calculated without spin–orbit coupling, which would split Au 5d and Ir 5d."], "caution": "Some of these results are doubtful; see the notes after them.", "values": {"filled_shells": {"Ir 5d": {"electrons_per_atom": 9.0, "centre_eV": -1.64, "lower_mark_eV": -1.8, "upper_mark_eV": -1.4}, "Au 5d": {"electrons_per_atom": 9.9, "centre_eV": -4.74, "lower_mark_eV": -4.8, "upper_mark_eV": -4.6}}, "states_at_the_fermi_level_per_eV_per_atom": 0.55, "mean_states_per_eV_per_atom_in_ranges_from_the_fermi_level": {"−1.5 to 0 eV": 0.59, "−0.3 to 0 eV": 0.47, "0 to 0.3 eV": 0.44, "0 to 1.5 eV": 0.84}, "shares_at_the_fermi_level_percent": {"Sr 4d": 57, "Ir 5d": 2, "Au 5d": 1, "the rest": 40}, "states_at_the_fermi_level_per_eV_per_atom_of_its_element": {"Sr 4d": 0.47, "Ir 5d": 0.12, "Au 5d": 0.017}}, "structure": {"cell": {"a": 7.224, "b": 7.681, "c": 13.06}, "sites": [["Sr", "4g", 0.2256, 0.3176, 0], ["Sr", "8h", 0.2337, 0.8423, 0.1587], ["Ir", "2a", 0, 0, 0], ["Au", "4f", 0, 0.5, 0.1765]], "relaxed_in": "r²SCAN", "starting_structure": "a calculated one from the Alexandria database"}, "ground_state": {"method": "r²SCAN", "program": "our DFT code", "energy_above_hull_meV_per_atom": 36, "magnetic_order": "none"}, "notes_on_the_results": {"notes": ["Within 1.5 eV of the Fermi level the density of states, per eV and atom and averaged over about 0.1 eV, is highest (1.96) at the lower end of that range. Within 1.5 eV of the Fermi level it is lowest (0.32) at −1.25 eV.", "The rest of the states lies in shells that aren't named, such as most elements' outer s, or in no orbital, as between the atoms. At the Fermi level it is so large that the named shells are a poor description. Most metals' empty p shells aren't projected on, so their neighbours' counts and shares take in part of that weight."]}, "run_times": {"this_property": ["Our DFT code, r²SCAN single point with density of states, 2 runs (18 atoms, 75 k-points, 405-point k-mesh for the density of states): 89 to 94 s each on 16 vCPUs (Intel Xeon).", "Of these, the runs added for the analysis of the shells (methods run: r²SCAN) used 24 vCPU-minutes.", "Of these, the runs added for the analysis of the Fermi level (methods run: r²SCAN) used 25 vCPU-minutes.", "A calculation may also rest on runs that weren't added for it."]}}